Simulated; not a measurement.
{"formula": "Ir2FeGa", "space_group": "Fm-3m", "property": "plasma frequency and Fermi velocity", "method": {"name": "r²SCAN", "program": "The DFT code and BoltzTraP2 26.3.1", "known_error": "In our tests on 28 metals, its plasma frequencies missed the measured ones by 13% in the median and were mostly too high, most of all in the magnets Fe and FeSn, at 1.7 and 2.6 times the measured."}, "notes": ["BoltzTraP2 interpolated the bands from 145 irreducible k-points. The sums over the Fermi surface are at 300 K, without spin–orbit coupling. The plasma frequency is Drude's, unscreened. All electrons are taken to have one mean free path λ, which isn't calculated. Correlations that make electrons heavier are left out.", "These are the figures of the magnetic order that is given, and can change much with that order.", "The remaining notes are on the crystal's structure and ground state.", "r²SCAN can give a metal moments that are too large, or that the real one lacks, and can choose the wrong order."], "values": {"plasma_frequency_eV": 4.45, "rms_fermi_velocity_1e5_m_per_s": 4.51, "resistivity_times_mean_free_path_1e-16_ohm_m2": 17.2, "spin_polarisation_of_current_percent": 73}, "structure": {"cell": {"a": 6.027}, "sites": [["Ir", "8c", 0.25, 0.25, 0.25], ["Fe", "4a", 0, 0, 0], ["Ga", "4b", 0.5, 0.5, 0.5]], "relaxed_in": "r²SCAN", "starting_structure": "a calculated one from the Open Quantum Materials Database"}, "ground_state": {"method": "r²SCAN", "program": "dft", "energy_above_hull_meV_per_atom": 0, "magnetic_order": "ferromagnetic"}, "notes_on_the_results": {"notes": ["The mean plasma frequency is 4.15 eV for the majority spin and 1.63 eV for the minority spin, which add in squares. In these sums the two spins have 0.08 and 0.44 states per eV and atom, with root-mean-square velocities of 10.9 and 1.79 × 10⁵ m/s. With one relaxation time, the current's spin polarisation is 73%, in favour of the majority spin."]}, "run_times": {"this_property": ["r²SCAN single point with band energies, 3 runs (4 atoms, 16×16×16 k-mesh, spin-polarised): from 15 s (bands at 56 k-points) to 22 s (bands at 320 k-points) on 4 vCPUs (AMD EPYC), summing to 52 s.", "BoltzTraP2, band interpolation and Boltzmann transport, 2 runs (4 atoms, 11 bands): 20 s (56 irreducible k-points) and 22 s (145 irreducible k-points) on 4 vCPUs (AMD EPYC).", "Together these used 6.3 vCPU-minutes."]}}